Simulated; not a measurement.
{"property": "core-level binding energies and their shifts (XPS)", "surface": "amorphous SiO₂ with 4.1 OH per nm²", "species": "SiMe3(NEt2) ((diethylamino)trimethylsilane), after a reaction on the surface. It has become C7H20NSi (with H from the slab, with no bond to the surface). Within the slab 1 O–H bond opened.", "series": ["Core levels of the products of the adsorption of trimethylsilyl compounds, Me3SiX, on amorphous SiO₂ with 4.1 OH per nm², changing the group X", "Core levels of the products of the adsorption of SiMe3(NEt2) on hydroxylated amorphous oxides, changing the oxide", "Core levels of the products of the adsorption of SiMe3(NEt2) on the metals, nitrides and oxides that meet in selective deposition, changing the surface", "Core levels of the products of the adsorption of SiMe3(NEt2) on amorphous SiO₂, changing how the surface is ended"], "slab": "The slab was cut from a glass that the learned potential PET-MAD-S 1.6 quenched from the melt, and that r²SCAN+rVV10 relaxed to zero stress. Its lower part is held, and the cut bonds there are capped with H or OH. That potential chose which silanols to condense, and annealed the top, and r²SCAN+rVV10 then chose among several forms. Here its cell has 60 O, 30 Si, 31 H, 7 C and N in all, on 1.45 nm², which makes 0.69 of the added species per nm². This is one patch of 1.5 nm² of one glass, whose sites differ from each other and from other patches'. It has strained small rings, and hollows about 5 Å deep. The clean face is metastable, as a rearranged form of a slab of 101 atoms lies about 1.6 eV lower in r²SCAN+rVV10.", "definition": "A binding energy is the energy that takes one electron out of that atom's core shell, with the other electrons relaxed and the nuclei held, as in the main line of an X-ray photoelectron spectrum (XPS). It counts from the clean face's vacuum level, with the substrate's own lines held where they are on the clean face, as spectra are aligned in practice. A measured spectrum counts from the sample's Fermi level, and so lies several eV lower, so it's the distances between the lines here, the substrate's included, that compare with one. A shift is this line less the other, so that a positive one is a higher binding energy. Its initial-state part is the change in the depth of the shell's Kohn–Sham level without a hole, and its final-state part is the rest, which is negative where the hole is better screened. Satellites, multiplets and vibrations are left out.", "method": "Plane-wave PAW DFT in VASP 6.6.1, in r²SCAN, HSE06 and PBEsol, all on that one structure, with a cutoff of 450 eV, real-space projectors, Gaussian smearing of 0.05 eV, the Γ point, and the Coulomb kernel cut off across the vacuum. The PAW files are O, Si_GW, H, C and N_GW. Each energy is the difference of two self-consistent total energies, with and without the hole (ΔSCF). The hole is spherical and has no spin, and the rest of the core is frozen. The runs have no spin. The electron leaves the slab. Our own classical correction turns the thin slab, with a hole in every cell, into a thick solid with one hole. It treats the hole as a charge in a layered dielectric (after Komsa and Pasquarello, Phys. Rev. Lett. 110, 095505, 2013), whose permittivity is the slab's own answer to a field in r²SCAN. With a hole the bands' fillings are held, with few or no empty bands, so VASP's warnings of too few bands and of their order are expected. The energy is minimised until a step gains under 3 meV, or for at most 16 steps (twice, if those still gain over 30), in PBEsol from the ground state's orbitals, and then in each other functional from the last one's. That aims at the state which grows out of the ground state, though where the hole pulls an empty level down, electrons can drift into it. Charges are Bader's, from critic2, and count the hole's own. They're only a rough guide to a shift, since a hole makes its atom's basin swell, and the border between two atoms of one element moves easily. So a species' gain of Bader electrons overstates what the hole draws from the slab, most of all where its atom is bonded to the surface. A bond here is a distance within about 0.4 Å of the sum of two covalent radii. For H that is 0.3 Å, so a line's fragment may be named without an H that bridges to the surface.", "scale": "The calculation gives only differences, so each functional is made to match one measured line of each element, which no shift depends on: Si 2p3/2 at 107.1 eV in SiH4 gas (our estimate from the 107.3 eV that Ozaki et al., 2016 give for Si 2p, which we take for the doublet's centre); N 1s at 405.52 eV in NH3 gas (as given by Jana and Herbert, 2023); C 1s at 290.84 eV in CH4 gas (as given by Wang and Chong, 2025); O 1s at 539.9 eV in H2O gas (as given by Ozaki et al., 2016).", "known_errors": "Our lab check was on OH, water and small molecules on oxides, half of them on TiO₂. r²SCAN missed 14 measured shifts between two lines of one element in one sample by 0.30 eV on average, or 11% of their mean size (HSE06 by 0.31 eV and PBEsol by 0.29 eV), and by 1.1 at most, and had the right sign in 14 of the 14 of 0.2 eV or more. It missed 4 distances between lines of unlike elements by 0.34 eV on average, or 0.16% (HSE06 by 0.26 eV and PBEsol by 0.53 eV), and by 0.5 at most. That met our own marks. It had no case like this one, with such a species on this sort of substrate, so these values' errors may be larger. On the molecules by which we chose the PAW files, r²SCAN's shifts differed on average from those of all-electron PySCF, whose whole core relaxes, by 0.18 eV for Si (7%; 6 molecules; 0.11 eV in the final-state part alone), 0.04 eV for N (1%; 8 molecules; 0.02 eV in the final-state part alone), 0.05 eV for C (1%; 10 molecules; 0.03 eV in the final-state part alone) and 0.03 eV for O (2%; 8 molecules; 0.05 eV in the final-state part alone). In tests on a few insulators and semiconductors, a line moved by 0.03 eV on average and 0.16 at most with the holes twice as far apart, at the same coverage (21 holes, in PBEsol); by 0.03 eV on average and 0.10 at most with a thicker slab (9 holes, in PBEsol); by 0.01 eV on average and 0.08 at most with a finer k-mesh (15 holes, in PBEsol); by 0.03 eV on average and 0.13 at most with a cutoff of 600 eV and exact projectors (9 holes, in r²SCAN). Between our thin slabs of one compound, the distance of the substrate's own lines from each other varies by up to about 0.4 eV (0.7 in SrTiO₃). No shift of a surface species from a free molecule was checked against measurements, and such a one also has the error of the face's vacuum level. The lines are for this coverage, and include the field of the species in the other cells. In three PBEsol tests outside metals, a quarter of the coverage moved a line by 0.14 to 0.37 eV, or 14 to 27% of the species' change to the vacuum level. A line also depends on its structure: bonds 0.02 Å shorter moved one molecule's Hf 4f by 0.22 eV.", "substrate": {"about": "Its own lines are of a hole on one atom near the clean slab's middle, which is only 5 Å under its outermost atoms, moved by their initial-state shifts to the mean of that element's atoms there.", "binding_energy_eV": {"Si 2p3/2": {"r²SCAN": 108.86, "HSE06": 108.91, "PBEsol": 108.59}, "O 1s": {"r²SCAN": 538.2, "HSE06": 538.17, "PBEsol": 538.16}}, "standard_deviation_of_those_atoms'_levels_in_r²SCAN_eV": {"Si": 0.18, "O": 0.16}, "electronic_permittivity_in_the_slab's_middle_in_r²SCAN": 2.3, "change_of_the_vacuum_level_from_the_clean_face's_in_r²SCAN_eV": -1.08}, "lines": [{"line": "Si 2p3/2", "atom": "Si1", "which_is": "Si in C7H20NSi (which has no bond to the surface), bonded to 3 C and N", "atoms_like_it_with_itself": 1, "bond_lengths_ang": {"C": [1.85, 1.85, 1.86], "N": [1.85]}, "height_over_the_clean_face's_outermost_heavy_atom_ang": 0.7, "binding_energy_eV": {"r²SCAN": 106.82, "HSE06": 106.87, "PBEsol": 106.75}, "shifts": [{"from": "the substrate's own line", "eV": {"r²SCAN": -2.04, "HSE06": -2.05, "PBEsol": -1.84}, "initial-state_part_in_r²SCAN_eV": -1.64, "final-state_part_in_r²SCAN_eV": -0.4}, {"from": "free SiMe3(NEt2)'s Si bonded to N and 3 C", "eV": {"r²SCAN": 1.06, "HSE06": 1.08, "PBEsol": 0.99}, "initial-state_part_in_r²SCAN_eV": 1.68, "final-state_part_in_r²SCAN_eV": -0.62}], "in_r²SCAN": {"bader_charge_without_and_with_the_hole_e": [2.82, 1.94], "species'_gain_of_bader_electrons_with_the_hole": 0.05, "correction_for_the_hole's_images_already_included_eV": 2.46}}, {"line": "N 1s", "atom": "N2", "which_is": "N in C7H20NSi (which has no bond to the surface), bonded to H, 2 C and Si", "atoms_like_it_with_itself": 1, "bond_lengths_ang": {"H": [1.12], "C": [1.49, 1.5], "Si": [1.85]}, "hydrogen_bonds": ["donated to O, 1.44 Å from the H"], "height_over_the_clean_face's_outermost_heavy_atom_ang": 1.4, "binding_energy_eV": {"r²SCAN": 405.91, "HSE06": 406.02, "PBEsol": 405.95}, "shifts": [{"from": "free SiMe3(NEt2)'s N bonded to 2 C and Si", "eV": {"r²SCAN": 2.53, "HSE06": 2.58, "PBEsol": 2.41}, "initial-state_part_in_r²SCAN_eV": 3.15, "final-state_part_in_r²SCAN_eV": -0.62}], "in_r²SCAN": {"bader_charge_without_and_with_the_hole_e": [-1.44, -1.3], "species'_gain_of_bader_electrons_with_the_hole": 0.1, "correction_for_the_hole's_images_already_included_eV": 2.52}}, {"line": "C 1s", "atom": "C3", "which_is": "C in C7H20NSi (which has no bond to the surface), bonded to 3 H and Si", "atoms_like_it_with_itself": 3, "bond_lengths_ang": {"H": [1.09, 1.09, 1.09], "Si": [1.85]}, "height_over_the_clean_face's_outermost_heavy_atom_ang": 0.2, "binding_energy_eV": {"r²SCAN": 290.05, "HSE06": 290.08, "PBEsol": 290.03}, "shifts": [{"from": "free SiMe3(NEt2)'s C bonded to 3 H and Si", "eV": {"r²SCAN": 0.47, "HSE06": 0.49, "PBEsol": 0.4}, "initial-state_part_in_r²SCAN_eV": 1.12, "final-state_part_in_r²SCAN_eV": -0.65}], "in_r²SCAN": {"bader_charge_without_and_with_the_hole_e": [-0.7, -1.41], "species'_gain_of_bader_electrons_with_the_hole": 0.05, "range_of_the_like_atoms'_initial-state_shifts_from_this_one_eV": [-0.19, 0.17], "correction_for_the_hole's_images_already_included_eV": 2.43}}, {"line": "C 1s", "atom": "C4", "which_is": "C in C7H20NSi (which has no bond to the surface), bonded to 2 H, N and C", "atoms_like_it_with_itself": 2, "bond_lengths_ang": {"H": [1.09, 1.09], "N": [1.5], "C": [1.52]}, "height_over_the_clean_face's_outermost_heavy_atom_ang": 2.0, "binding_energy_eV": {"r²SCAN": 292.08, "HSE06": 292.15, "PBEsol": 292.03}, "shifts": [{"from": "free SiMe3(NEt2)'s C bonded to 2 H, N and C", "eV": {"r²SCAN": 0.96, "HSE06": 1.0, "PBEsol": 0.89}, "initial-state_part_in_r²SCAN_eV": 1.58, "final-state_part_in_r²SCAN_eV": -0.62}], "in_r²SCAN": {"bader_charge_without_and_with_the_hole_e": [0.3, -0.76], "species'_gain_of_bader_electrons_with_the_hole": 0.06, "correction_for_the_hole's_images_already_included_eV": 2.56}}, {"line": "C 1s", "atom": "C5", "which_is": "C in C7H20NSi (which has no bond to the surface), bonded to 3 H and C", "atoms_like_it_with_itself": 2, "bond_lengths_ang": {"H": [1.09, 1.09, 1.09], "C": [1.52]}, "height_over_the_clean_face's_outermost_heavy_atom_ang": 2.4, "binding_energy_eV": {"r²SCAN": 291.05, "HSE06": 291.07, "PBEsol": 291.0}, "shifts": [{"from": "free SiMe3(NEt2)'s C bonded to 3 H and C", "eV": {"r²SCAN": 0.82, "HSE06": 0.83, "PBEsol": 0.75}, "initial-state_part_in_r²SCAN_eV": 1.32, "final-state_part_in_r²SCAN_eV": -0.5}], "in_r²SCAN": {"bader_charge_without_and_with_the_hole_e": [0.0, -1.09], "species'_gain_of_bader_electrons_with_the_hole": 0.05, "range_of_the_like_atoms'_initial-state_shifts_from_this_one_eV": [0.0, 0.34], "correction_for_the_hole's_images_already_included_eV": 2.6}}, {"line": "O 1s", "atom": "O6", "which_is": "surface O bonded to Si", "atoms_like_it_with_itself": 1, "bond_lengths_ang": {"Si": [1.58]}, "hydrogen_bonds": ["accepted from O, 1.65 Å from the H", "accepted from N, 1.44 Å from the H"], "height_over_the_clean_face's_outermost_heavy_atom_ang": -0.4, "binding_energy_eV": {"r²SCAN": 535.85, "HSE06": 535.78, "PBEsol": 535.95}, "shifts": [{"from": "the substrate's own line", "eV": {"r²SCAN": -2.35, "HSE06": -2.39, "PBEsol": -2.21}, "initial-state_part_in_r²SCAN_eV": -1.86, "final-state_part_in_r²SCAN_eV": -0.49}], "in_r²SCAN": {"bader_charge_without_and_with_the_hole_e": [-1.52, -0.85], "correction_for_the_hole's_images_already_included_eV": 2.35}}], "agreement_of_the_functionals": {"shifts_whose_sign_they_agree_on": 7, "shifts_whose_sign_they_disagree_on": 0, "their_mean_span": "0.13 eV, or 9% of the shifts' mean size"}, "clean_face's_top_atoms'_binding_energies_in_r²SCAN_eV": ["O bonded to H and Si, 0.0 Å deep: 537.80", "O bonded to H and Si, 0.4 Å deep: 538.92", "Si bonded to 4 O, 1.7 Å deep: 108.88", "O bonded to 2 Si, 2.8 Å deep: 538.15"], "structure": {"about": "In Å, with z along the outward normal. The atoms with lines are numbered, and the rest of the species and the slab's nearest atoms follow.", "cell_ang": [[12.048, 0.0, 0.0], [-0.184, 12.041, 0.0], [0.0, 0.0, 25.0]], "atoms": ["Si1 0.00 0.00 0.00", "N2 -1.61 0.55 0.73", "C3 0.93 1.54 -0.46", "C4 -2.35 -0.60 1.34", "C5 -3.76 -0.25 1.79", "O6 -3.21 1.39 -1.08", "H -2.25 0.88 -0.13", "H 1.24 2.12 0.41", "H 0.36 2.18 -1.13", "H 1.84 1.25 -0.99", "C 0.95 -1.03 1.23", "H 1.23 -0.50 2.14", "H 0.41 -1.94 1.51", "H 1.87 -1.35 0.74", "C -0.49 -1.03 -1.46", "H -0.79 -2.04 -1.17", "H 0.35 -1.12 -2.14", "H -1.33 -0.58 -2.00", "C -1.58 1.78 1.58", "C -0.85 1.63 2.89", "H -4.29 -1.17 2.04", "H -3.77 0.39 2.67", "H -4.32 0.25 0.99", "H -1.77 -0.99 2.18", "H -2.40 -1.37 0.57", "H -1.12 2.56 0.96", "H -2.62 2.09 1.73", "H -1.28 0.84 3.51", "H 0.21 1.41 2.75", "H -0.93 2.56 3.45", "Si -3.18 2.67 -2.00", "H -4.82 1.04 -1.12", "O -0.37 3.33 -3.17", "O -3.19 -3.03 -1.04", "O -5.81 1.13 -1.31", "O -4.66 3.34 -2.15", "O -0.64 0.73 -4.23", "O -2.68 2.33 -3.55", "O -2.17 3.87 -1.43", "O -0.39 -1.94 -4.64", "H -3.01 -3.86 -0.58", "H -6.69 -0.17 -0.81", "O -3.65 -2.04 -3.43", "Si -1.18 4.58 -2.49", "Si -1.04 -0.54 -5.19", "Si -6.07 2.51 -2.14", "Si -1.18 2.27 -4.13", "O -7.10 -1.05 -0.68", "O 0.40 7.76 -3.58", "O -2.66 -0.58 -5.29", "O -0.07 5.63 -1.97"]}, "run_times": ["the ground state of a slab in VASP, in PBEsol and then r²SCAN and then HSE06, with its answer to a field (129 atoms): 1,208 s on 16 vCPUs (AMD EPYC).", "a core hole of a slab in VASP, in PBEsol and then r²SCAN and then HSE06, 6 runs (129 atoms): 586 to 1,017 s each on 16 vCPUs (AMD EPYC, Intel Xeon)."]}